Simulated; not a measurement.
{"series": "Wet etching of Al(OH)₂(H₂O)–AsH₂, with 3 further water molecules", "what_changes": "the etchant", "about": "These values are gathered from the members' own records, and the series may have further members that aren't given here. A pair of members is compared in the methods that have both. The methods disagree on it if two put it in opposite orders, each by more than any stated margin, and it's otherwise too close to tell if one is within that margin. Signs are counted likewise. A percentage is null where the mean size is within the margin. Agreement between methods doesn't show that they're right.", "quantities": [{"quantity": "the free-energy barrier at 25 °C, in kJ/mol, as the largest rise from the separate reactants, their complex or an intermediate", "methods_and_checks": ["Each cluster is a free molecule, whose name gives the bond that breaks after a dash, or as atoms 1 and 2 of its SMILES, and one step's rate isn't a film's etch rate. The functionals' values are def2-TZVPD single points by PySCF 2.15.1, in SMD water unless another continuum is named, on B3LYP-D4's structures, which a learned potential proposed, and with B3LYP-D4's vibrations. Any CCSD(T) is Psi4 1.11's DLPNO, with MP2's correction to the basis limit and ωB97M-V's solvation. The separate reactants are the cluster alone, and the etchant with its waters, each at 1 mol/L but for water, which is pure. Every method's barrier is along the path whose top is the lowest found by ωB97M-V, though it may start from a minimum beside that path, and every method's highest free energy is on that same path, which needn't be the lowest by the other methods. These calculations missed their check against measurements. ωB97M-V's barriers are 13 kJ/mol (17%) off on average for molecules in water, and order 49 of 53 clearly different pairs rightly, but its differences are about as far off as the measured ones are large. Against films' etch rates it's 27 kJ/mol (30%) off for Si, Ge and their compounds, and 44 (54%) too low for metals' oxides. It orders only 24 of 35 clear pairs of films rightly, and wrongly makes nitride faster than silica in dilute HF, and Ge slower than Si in H₂O₂.", "A metal starts with at most four neighbours here, fewer than it has in many solids, and so may react far more easily than its film. Its levels include its uptake of water, which is taken to be fast, so they aren't like for like with a nonmetal's. It can take up only the case's own few waters, which it shares with any second metal, so it may still have too few.", {"for": ["OH⁻", "H₃O⁺ (hydrolysis)"], "about": "Water's own path also runs in such a bath, so a barrier above water's doesn't mean that this etchant slows the step."}, {"for": ["HCl", "HBr"], "about": "The etchant's parts start together, and the cost of bringing them together from a dilute bath is left out."}, {"for": ["H₂O₂, as an oxidant"], "about": "In our oxidations by peroxides, ωB97M-V is on average 14 kJ/mol (about 12% of the barrier) above CCSD(T) at 100 highest saddles whose O–O is over 1.7 Å, by up to 49, but on average level with it at 292 shorter ones. So a barrier with a long O–O is probably too high, and its choice between two mechanisms with unlike O–O lengths is unreliable."}, {"for": ["H₂O₂, as an oxidant", "Br₂, as an oxidant"], "about": "The products' complex is the lowest oxidised form that was found, which may lie further steps beyond the last saddle."}], "members": [{"member": "water", "note": "Hydrolysis.", "ωB97M-V": 36.7, "PBE0-D3(BJ)": 42.0, "r²SCAN-D4": 35.2, "LC-ωPBE-D3(BJ)": 44.8, "ωB97M-V in C-PCM": 41.7}, {"member": "OH⁻", "note": "Hydrolysis.", "ωB97M-V": 21.5, "PBE0-D3(BJ)": 24.4, "r²SCAN-D4": 20.5, "LC-ωPBE-D3(BJ)": 27.7, "ωB97M-V in C-PCM": 20.9}, {"member": "H₃O⁺ (hydrolysis)", "note": "Hydrolysis.", "ωB97M-V": 42.5, "ωB97M-V in C-PCM": 51.0}, {"member": "HF", "note": "Binding first.", "ωB97M-V": 52.7, "PBE0-D3(BJ)": 44.0, "r²SCAN-D4": 40.1, "LC-ωPBE-D3(BJ)": 44.4, "ωB97M-V in C-PCM": 57.3}, {"member": "H₃PO₄", "note": "Binding first.", "ωB97M-V": 56.1, "PBE0-D3(BJ)": 38.8, "r²SCAN-D4": 38.7, "LC-ωPBE-D3(BJ)": 44.5, "ωB97M-V in C-PCM": 56.4}, {"member": "HCl", "note": "Direct. Its zero leaves out the coming together of Cl⁻ and H₃O⁺ from a dilute bath, whose free energy is +22 kJ/mol by ωB97M-V at 1 mol/L, from three waters round each.", "ωB97M-V": 50.7, "PBE0-D3(BJ)": 44.5, "r²SCAN-D4": 38.2, "LC-ωPBE-D3(BJ)": 45.3}, {"member": "HBr", "note": "Direct. Its zero leaves out the coming together of Br⁻ and H₃O⁺ from a dilute bath, whose free energy is +25 kJ/mol by ωB97M-V at 1 mol/L, from three waters round each.", "ωB97M-V": 52.3, "PBE0-D3(BJ)": 34.4, "r²SCAN-D4": 40.1, "LC-ωPBE-D3(BJ)": 40.1, "ωB97M-V in C-PCM": 62.0}, {"member": "H₂O₂, as an oxidant", "note": "Oxidation in several steps.", "ωB97M-V": 56.3, "PBE0-D3(BJ)": 49.5, "r²SCAN-D4": 21.9, "LC-ωPBE-D3(BJ)": 75.3, "ωB97M-V in C-PCM": 61.8}, {"member": "Br₂, as an oxidant", "note": "Oxidation in several steps. Its record lists a doubt.", "ωB97M-V": 4.7, "PBE0-D3(BJ)": 1.0, "r²SCAN-D4": 3.4, "LC-ωPBE-D3(BJ)": 3.4}]}, {"quantity": "the path's highest free energy above the separate reactants at 25 °C, in kJ/mol", "methods_and_checks": ["Each cluster is a free molecule, whose name gives the bond that breaks after a dash, or as atoms 1 and 2 of its SMILES, and one step's rate isn't a film's etch rate. The functionals' values are def2-TZVPD single points by PySCF 2.15.1, in SMD water unless another continuum is named, on B3LYP-D4's structures, which a learned potential proposed, and with B3LYP-D4's vibrations. Any CCSD(T) is Psi4 1.11's DLPNO, with MP2's correction to the basis limit and ωB97M-V's solvation. The separate reactants are the cluster alone, and the etchant with its waters, each at 1 mol/L but for water, which is pure. Every method's barrier is along the path whose top is the lowest found by ωB97M-V, though it may start from a minimum beside that path, and every method's highest free energy is on that same path, which needn't be the lowest by the other methods. These calculations missed their check against measurements. ωB97M-V's barriers are 13 kJ/mol (17%) off on average for molecules in water, and order 49 of 53 clearly different pairs rightly, but its differences are about as far off as the measured ones are large. Against films' etch rates it's 27 kJ/mol (30%) off for Si, Ge and their compounds, and 44 (54%) too low for metals' oxides. It orders only 24 of 35 clear pairs of films rightly, and wrongly makes nitride faster than silica in dilute HF, and Ge slower than Si in H₂O₂.", "A metal starts with at most four neighbours here, fewer than it has in many solids, and so may react far more easily than its film. Its levels include its uptake of water, which is taken to be fast, so they aren't like for like with a nonmetal's. It can take up only the case's own few waters, which it shares with any second metal, so it may still have too few.", {"for": ["OH⁻", "H₃O⁺ (hydrolysis)"], "about": "Water's own path also runs in such a bath, so a barrier above water's doesn't mean that this etchant slows the step."}, {"for": ["HCl", "HBr"], "about": "The etchant's parts start together, and the cost of bringing them together from a dilute bath is left out."}, {"for": ["H₂O₂, as an oxidant"], "about": "In our oxidations by peroxides, ωB97M-V is on average 14 kJ/mol (about 12% of the barrier) above CCSD(T) at 100 highest saddles whose O–O is over 1.7 Å, by up to 49, but on average level with it at 292 shorter ones. So a barrier with a long O–O is probably too high, and its choice between two mechanisms with unlike O–O lengths is unreliable."}, {"for": ["H₂O₂, as an oxidant", "Br₂, as an oxidant"], "about": "The products' complex is the lowest oxidised form that was found, which may lie further steps beyond the last saddle."}], "members": [{"member": "water", "ωB97M-V": 25.1, "PBE0-D3(BJ)": 20.3, "r²SCAN-D4": 12.5, "LC-ωPBE-D3(BJ)": 30.5, "ωB97M-V in C-PCM": 18.4}, {"member": "OH⁻", "ωB97M-V": -42.1, "PBE0-D3(BJ)": -39.7, "r²SCAN-D4": -47.0, "LC-ωPBE-D3(BJ)": -30.0, "ωB97M-V in C-PCM": -63.4}, {"member": "H₃O⁺ (hydrolysis)", "ωB97M-V": 30.4, "ωB97M-V in C-PCM": 35.1}, {"member": "HF", "ωB97M-V": 18.1, "PBE0-D3(BJ)": 14.9, "r²SCAN-D4": 7.7, "LC-ωPBE-D3(BJ)": 18.2, "ωB97M-V in C-PCM": 5.5}, {"member": "H₃PO₄", "ωB97M-V": 10.5, "PBE0-D3(BJ)": 6.9, "r²SCAN-D4": 4.5, "LC-ωPBE-D3(BJ)": 7.9, "ωB97M-V in C-PCM": 16.6}, {"member": "HCl", "ωB97M-V": 20.5, "PBE0-D3(BJ)": 8.5, "r²SCAN-D4": 9.3, "LC-ωPBE-D3(BJ)": 10.8}, {"member": "HBr", "ωB97M-V": 26.3, "PBE0-D3(BJ)": 11.3, "r²SCAN-D4": 10.2, "LC-ωPBE-D3(BJ)": 15.7, "ωB97M-V in C-PCM": 25.0}, {"member": "H₂O₂, as an oxidant", "ωB97M-V": 51.7, "PBE0-D3(BJ)": 34.2, "r²SCAN-D4": 3.2, "LC-ωPBE-D3(BJ)": 69.9, "ωB97M-V in C-PCM": 44.9}, {"member": "Br₂, as an oxidant", "ωB97M-V": 4.7, "PBE0-D3(BJ)": -3.2, "r²SCAN-D4": 0.4, "LC-ωPBE-D3(BJ)": 1.3, "ωB97M-V in C-PCM": -2.2}]}, {"quantity": "the free energy of the whole reaction with the neutral reagent, between separate molecules with no explicit water at 25 °C, in kJ/mol", "methods_and_checks": ["Each cluster is a free molecule, whose name gives the bond that breaks after a dash, or as atoms 1 and 2 of its SMILES, and one step's rate isn't a film's etch rate. The functionals' values are def2-TZVPD single points by PySCF 2.15.1, in SMD water unless another continuum is named, on B3LYP-D4's structures, which a learned potential proposed, and with B3LYP-D4's vibrations. Any CCSD(T) is Psi4 1.11's DLPNO, with MP2's correction to the basis limit and ωB97M-V's solvation. The separate reactants are the cluster alone, and the etchant with its waters, each at 1 mol/L but for water, which is pure.", "Against eight measured equilibria, ωB97M-V's net reactions are 28 kJ/mol (109%) too favourable for the four in which HF replaces a borate's OH, and 6 (47%) off on average for the rest.", {"for": ["HF"], "about": "Against the NBS tables (Wagman et al., J. Phys. Chem. Ref. Data 11, Suppl. 2, 1982), ωB97M-V in SMD hydrates a lone HF 14 kJ/mol (43%) too weakly, and a water 4 kJ/mol (16%) too strongly, which by itself makes the side with HF too high."}], "members": [{"member": "water", "ωB97M-V": -86.1, "PBE0-D3(BJ)": -73.0, "r²SCAN-D4": -85.3, "LC-ωPBE-D3(BJ)": -78.1, "CCSD(T)": -84.4, "ωB97M-V in C-PCM": -84.5}, {"member": "HF", "ωB97M-V": -142.4, "PBE0-D3(BJ)": -128.6, "r²SCAN-D4": -143.4, "LC-ωPBE-D3(BJ)": -134.8, "CCSD(T)": -141.9, "ωB97M-V in C-PCM": -138.8}, {"member": "H₃PO₄", "ωB97M-V": -123.5, "PBE0-D3(BJ)": -113.9, "r²SCAN-D4": -124.7, "LC-ωPBE-D3(BJ)": -118.6, "CCSD(T)": -123.7, "ωB97M-V in C-PCM": -127.7}, {"member": "HCl", "ωB97M-V": -123.7, "PBE0-D3(BJ)": -114.8, "r²SCAN-D4": -123.0, "LC-ωPBE-D3(BJ)": -117.4, "CCSD(T)": -122.3, "ωB97M-V in C-PCM": -119.0}, {"member": "HBr", "ωB97M-V": -122.7, "PBE0-D3(BJ)": -115.1, "r²SCAN-D4": -121.2, "LC-ωPBE-D3(BJ)": -117.5, "CCSD(T)": -121.2, "ωB97M-V in C-PCM": -118.0}, {"member": "H₂O₂, as an oxidant", "note": "The form of [OH][Al]([OH])(<-[OH2])[O][AsH2] that is used has OH(Al) and OH(Al)(As) in place of the named form's O(Al)(As) and OH₂(Al), since none was found that is clearly lower by ωB97M-V.", "ωB97M-V": -395.7, "PBE0-D3(BJ)": -373.9, "r²SCAN-D4": -382.8, "LC-ωPBE-D3(BJ)": -386.6, "CCSD(T)": -399.8, "ωB97M-V in C-PCM": -376.6}, {"member": "Br₂, as an oxidant", "ωB97M-V": -267.2, "PBE0-D3(BJ)": -258.2, "r²SCAN-D4": -264.3, "LC-ωPBE-D3(BJ)": -262.8, "CCSD(T)": -263.1, "ωB97M-V in C-PCM": -254.0}], "agreement": {"margin": 4.0, "all methods": {"on_each_member's_sign": {"agree": 7, "disagree": 0}, "on_each_pair's_order": {"agree": 18, "disagree": 0, "too_close_to_tell": 3}}, "PBE0-D3(BJ) against ωB97M-V": {"on_each_member's_sign": {"agree": 7, "disagree": 0}, "on_each_pair's_order": {"agree": 18, "disagree": 0, "too_close_to_tell": 3}, "mean_difference": 12.0, "mean_absolute_difference_as_percent_of_the_mean_size": 6.6, "mean_absolute_difference_in_changes_between_members_as_percent_of_their_mean_size": 4.6}, "r²SCAN-D4 against ωB97M-V": {"on_each_member's_sign": {"agree": 7, "disagree": 0}, "on_each_pair's_order": {"agree": 18, "disagree": 0, "too_close_to_tell": 3}, "mean_difference": 2.37, "mean_absolute_difference_as_percent_of_the_mean_size": 1.7, "mean_absolute_difference_in_changes_between_members_as_percent_of_their_mean_size": 4.1}, "LC-ωPBE-D3(BJ) against ωB97M-V": {"on_each_member's_sign": {"agree": 7, "disagree": 0}, "on_each_pair's_order": {"agree": 18, "disagree": 0, "too_close_to_tell": 3}, "mean_difference": 6.5, "mean_absolute_difference_as_percent_of_the_mean_size": 3.6, "mean_absolute_difference_in_changes_between_members_as_percent_of_their_mean_size": 1.8}, "CCSD(T) against ωB97M-V": {"on_each_member's_sign": {"agree": 7, "disagree": 0}, "on_each_pair's_order": {"agree": 18, "disagree": 0, "too_close_to_tell": 3}, "mean_difference": 0.7, "mean_absolute_difference_as_percent_of_the_mean_size": 1.1, "mean_absolute_difference_in_changes_between_members_as_percent_of_their_mean_size": 2.4}, "ωB97M-V in C-PCM against ωB97M-V": {"on_each_member's_sign": {"agree": 7, "disagree": 0}, "on_each_pair's_order": {"agree": 18, "disagree": 0, "too_close_to_tell": 3}, "mean_difference": 6.1, "mean_absolute_difference_as_percent_of_the_mean_size": 4.1, "mean_absolute_difference_in_changes_between_members_as_percent_of_their_mean_size": 7.6}}}]}